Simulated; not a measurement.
{"series": "exchange with a surface group, as a guest atom changes (reaction: BH₃(g) + H* → BH₂* + H₂(g); crystal: Si; face: (001)-2×1; cover of the other sites: H; at a surface Si atom)", "what_changes": "a guest atom", "about": "These values are gathered from the members' own records, and the series may have further members that aren't given here. A pair of members is compared in the methods that have both. The methods disagree on it if two put it in opposite orders, each by more than any stated margin, and it's otherwise too close to tell if one is within that margin. Signs are counted likewise. A percentage is null where the mean size is within the margin. Agreement between methods doesn't show that they're right.", "quantities": [{"quantity": "the reaction energy, in eV", "methods_and_checks": [{"for": ["none", "with one Ge atom just under the site", "with one P atom just under the site"], "about": "Plane-wave PAW DFT on slabs in the DFT code, with no zero-point terms. A learned potential proposed the structures, r²SCAN+rVV10 converged them, and any other method is a single point on those. This sort of step hasn't been checked against measurements. Where 17 of our saddles' energies from the gas were set against experiments, mostly for small molecules on silicon and metals, r²SCAN+rVV10 was off by 0.38 eV on average (70% of their mean size), and too low in 16. On the same structures the error was 0.30 eV (55%) in rev-vdW-DF2, 0.28 eV (51%) in RPBE. RPBE has no dispersion term, so can put a state that dispersion binds, as it does a large adsorbed molecule, far too high. The methods' agreement is therefore also counted without it."}, {"for": ["with one C atom just under the site"], "about": "Plane-wave PAW DFT on slabs in the DFT code, with no zero-point terms. A learned potential proposed the structures, r²SCAN+rVV10 converged them, and any other method is a single point on those. This sort of step hasn't been checked against measurements. Where 17 of our saddles' energies from the gas were set against experiments, mostly for small molecules on silicon and metals, r²SCAN+rVV10 was off by 0.38 eV on average (70% of their mean size), and too low in 16. On the same structures the error was 0.30 eV (55%) in rev-vdW-DF2, 0.28 eV (51%) in RPBE. RPBE has no dispersion term, so can put a state that dispersion binds, as it does a large adsorbed molecule, far too high. The methods' agreement is therefore also counted without it. A value “on a cluster” is a hybrid's on the slab, corrected to the named method on a cluster that is cut from it, and so isn't independent of that hybrid's."}], "members": [{"member": "none", "note": "Its own record lists a doubt.", "r²SCAN+rVV10": -0.14, "HSE06-D3(BJ)": -0.16, "rev-vdW-DF2": -0.24, "RPBE": 0.03, "ωB97M-V": 0.1}, {"member": "with one C atom just under the site", "note": "Its own record lists a doubt.", "r²SCAN+rVV10": -0.27, "CCSD(T) on a cluster": -0.07, "HSE06-D3(BJ)": -0.29, "rev-vdW-DF2": -0.32, "RPBE": 0.0, "ωB97M-V": -0.11}, {"member": "with one Ge atom just under the site", "note": "Its own record lists a doubt.", "r²SCAN+rVV10": -0.16, "HSE06-D3(BJ)": -0.17, "rev-vdW-DF2": -0.25, "RPBE": 0.02, "ωB97M-V": 0.08}, {"member": "with one P atom just under the site", "note": "Its own record lists a doubt. The program warned of one of its states in HSE06-D3(BJ).", "r²SCAN+rVV10": -0.27, "HSE06-D3(BJ)": -0.18, "rev-vdW-DF2": -0.32, "RPBE": -0.26}], "agreement": {"margin": 0.03, "all methods but RPBE and CCSD(T) on a cluster": {"on_each_member's_sign": {"agree": 2, "disagree": 2}, "on_each_pair's_order": {"agree": 2, "disagree": 0, "too_close_to_tell": 4}}, "all methods": {"on_each_member's_sign": {"agree": 1, "disagree": 2, "too_close_to_tell": 1}, "on_each_pair's_order": {"agree": 0, "disagree": 1, "too_close_to_tell": 5}}, "HSE06-D3(BJ) against r²SCAN+rVV10": {"on_each_member's_sign": {"agree": 4, "disagree": 0}, "on_each_pair's_order": {"agree": 2, "disagree": 0, "too_close_to_tell": 4}, "mean_difference": 0.01, "mean_absolute_difference_as_percent_of_the_mean_size": 16.7, "mean_absolute_difference_in_changes_between_members_as_percent_of_their_mean_size": 68.0}, "rev-vdW-DF2 against r²SCAN+rVV10": {"on_each_member's_sign": {"agree": 4, "disagree": 0}, "on_each_pair's_order": {"agree": 4, "disagree": 0, "too_close_to_tell": 2}, "mean_difference": -0.0725, "mean_absolute_difference_as_percent_of_the_mean_size": 34.5, "mean_absolute_difference_in_changes_between_members_as_percent_of_their_mean_size": 38.0}, "ωB97M-V against r²SCAN+rVV10": {"on_each_member's_sign": {"agree": 1, "disagree": 2}, "on_each_pair's_order": {"agree": 2, "disagree": 0, "too_close_to_tell": 1}, "mean_difference": 0.213, "mean_absolute_difference_as_percent_of_the_mean_size": 112.3, "mean_absolute_difference_in_changes_between_members_as_percent_of_their_mean_size": 61.5}, "RPBE against r²SCAN+rVV10": {"on_each_member's_sign": {"agree": 1, "disagree": 0, "too_close_to_tell": 3}, "on_each_pair's_order": {"agree": 2, "disagree": 0, "too_close_to_tell": 4}, "mean_difference": 0.158, "mean_absolute_difference_as_percent_of_the_mean_size": 75.0, "mean_absolute_difference_in_changes_between_members_as_percent_of_their_mean_size": 158.0}}}]}